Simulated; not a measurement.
{"film": "amorphous InGaZnO₄ of low density (5.53 g/cm³)", "defect": "an oxygen vacancy", "method": "Plane-wave PAW DFT in VASP 6.6.1, with the potentials In_d, Ga_d_GW, Zn, O and H, at 450 eV, in a periodic amorphous cell of about 72 metal atoms, made self-consistent at the one k-point (¼, ¼, ¼). Each run begins with a rough one in PBEsol, which in a charged cell gives a BRMIX warning, as it starts from neutral atoms. Every run is a single point at a structure that r²SCAN relaxed in our DFT code, in a cell that a learned potential had quenched. A defect's structure is a minimum from a search about one site. It needn't be the lowest there, nor its charge the stable one. The cell has one defect for about 100 O, and a uniform background cancels any charge. Its O are matched to the perfect film's by the least movement, which also names any vacant site, and a distance from the defect is from the nearest of that site and its H. r²SCAN and LAK are meta-GGAs, and HSE06 is a screened hybrid. A shift is a core electron's binding energy, as XPS sees it, less its element's mean in the perfect cell. An initial-state shift has no hole, and is that of the depth of r²SCAN's 1s level, for the metals too. A shift with the hole comes from the cost in total energy of taking an electron from one atom's O 1s, In 3d, Ga 2p or Zn 2p shell and out of the cell, while the valence electrons relax, without spin, and the atoms and the other core electrons are held. That cost less the 1s level's depth is set against its mean over eight O, or two atoms of that metal, drawn at random from the perfect cell, and the difference is added to the initial-state shift. A defect's cell is aligned with the perfect one on the levels of the half of the atoms that lie furthest from the defect. The atoms described are any hydroxyl's O, the nearest metal to any H on metal and, where electrons are trapped, the nearby metal or pair of metals whose spheres gain most s electrons in r²SCAN. Beside an H, those must also match the metals that hold the electrons in our DFT code. If that leaves no O or no metal, the most changed one is added, which is that within 4 Å whose 1s level the defect moves most, up or down. In, Ga and Zn count as bonded to O within 2.65, 2.35 and 2.5 Å, and to H within 2.45, 2.2 and 2.25, and H to O within 1.3.", "film's_making": "The film is modelled by 8 cubic, periodic and stoichiometric cells of 168 atoms, with no surface and no hydrogen of their own. A learned potential cooled each from a melt, at 10 K/ps from 1,900 to 700 K, in a swollen box that it then released, which left it less dense, with wider voids. r²SCAN relaxed the cells to zero pressure, though a cube keeps a shear stress of about 1 GPa, and aged them: it put a vacancy (neutral, and +2) or a proton at each O, or a hydride beside each metal atom, relaxed, undid that and relaxed again, and kept any form that was over 0.04 eV lower with no O–O or metal–metal bond. A wider search can still find lower ones. A sputtered or ALD film isn't made so, and its structure may differ.", "known_errors": "An initial-state shift can have the wrong sign beside a defect: in our first 450 or so defects, r²SCAN's hole added 0.4 to 1.0 eV at a hydroxyl, and took 0.3 to 1.0 eV from a metal with trapped electrons, 0.2 ± 0.1 from a hydride's metal and 0.1 ± 0.2 from an O beside a vacancy. Beside a charged defect that was alone, with no free carriers, the shifts would be roughly 0.2 eV higher for each positive charge and lower for each negative one, which can be 100% of them, and that isn't added. The few drawn atoms leave the zero of the shifts with a hole unsure by about 0.04 eV, or 8% of a shift of 0.5 eV. In five defects' cells, a cutoff of 600 eV or four k-points moved r²SCAN's shifts by at most 0.01 eV, or 2% of their mean size. Between gases, such shifts were within about 5% of those of PySCF with all electrons, though each metal had only two or three gases. No larger cell was tried, and no second code has repeated a film.", "lab_check": "Against hydroxyls' measured O 1s shifts in eight crystalline hydroxides and oxyhydroxides, r²SCAN's were 14% (0.16 eV) off on average, mostly too small, which passes our bar of 25%. LAK's and HSE06's were 12% off. In amorphous InGaZnO₄, ZnGa₂O₄ and ZnAl₂O₄, seven separations of O 1s from a metal's line, less the same in that metal's own oxide, were 92% (0.23 eV) off in r²SCAN, which misses that bar, though the sources themselves scatter by 0.1 to 0.3 eV. The shifts of metal–metal bonds in GaSe and InSe had the right sign and were 33% too small, but are too few for a test. No shift at a vacancy or a hydride was checked.", "series": "XPS shifts: oxygen vacancies in amorphous InGaZnO₄ of low density (5.53 g/cm³)", "cell": {"name": "cell 6, site 106", "atoms_with_no_defect": "In24 Ga24 Zn24 O96", "side_Å": 13.27, "film's_density_g/cm³": 5.53}, "charge": "+2", "metals_about_the_vacant_site_in_the_perfect_film": "In2GaZn", "atoms_within_4_Å_of_the_defect_or_described_below,_by_their_numbers_in_this_cell,_xyz_in_Å": "the vacant site: 0.00 0.00 0.00; O 131: 0.90 -0.70 1.50; Ga 29: -0.01 0.89 1.75; Zn 58: 1.68 -1.06 -0.19; In 9: 0.22 1.47 -1.56; O 106: 0.31 2.18 0.40; O 152: -1.75 0.50 -1.36; O 130: -1.83 0.59 1.81; In 13: -0.86 -1.47 -2.05; O 134: 0.61 -2.46 -1.02; O 98: 2.28 0.55 -1.46; In 17: -2.75 -0.39 0.26; O 103: 0.36 -0.08 -3.02; O 87: -2.32 -2.20 -0.63; O 77: 0.45 1.46 3.43; O 116: -1.37 -2.52 2.54; O 85: 3.47 -1.74 -0.34; In 5: 0.69 -2.48 2.94", "atoms": [{"line": "O 1s of atom 98", "is": "the most changed O within 4 Å", "neighbours_(and_how_many_O_each_metal_has)": "Ga at 2.00 Å (5 O), In at 2.11 Å (4 O), Zn at 2.14 Å (4 O), In at 2.26 Å (5 O)", "from_the_defect_Å": 2.76, "in_the_perfect_film": "Ga at 1.90 Å (5 O), In at 2.06 Å (5 O), In at 2.18 Å (6 O)", "moved_from_there_Å": 0.71, "initial-state_shift_in_r²SCAN_eV": 0.78, "of_which_the_change_from_the_perfect_film_eV": 1.06, "shift_with_the_hole_eV": {"r²SCAN": 0.38, "LAK": 0.4, "HSE06": 0.44}}, {"line": "In 3d of atom 9", "is": "the most changed metal within 4 Å", "neighbours": "O at 2.05, 2.08, 2.13, 2.20 and 2.26 Å; nearest metal Zn at 3.10 Å", "from_the_defect_Å": 2.15, "in_the_perfect_film": "O at 2.09, 2.16, 2.16, 2.18, 2.18 and 2.52 Å; nearest metal Ga at 3.06 Å", "moved_from_there_Å": 0.12, "initial-state_shift_in_r²SCAN_eV": 0.65, "of_which_the_change_from_the_perfect_film_eV": 0.7, "shift_with_the_hole_eV": {"r²SCAN": 0.59, "LAK": 0.59, "HSE06": 0.64}}], "other_atoms_within_4_Å": {"columns": "the atom (and its neighbours), its distance from the defect in Å, its initial-state shift in r²SCAN, and the change in that from the perfect film, in eV", "rows": ["O 131 (InGaZn, was In2Zn) 1.89 0.19 0.40", "Ga 29 (4 O) 1.96 0.17 -0.04", "Zn 58 (4 O) 1.99 0.53 0.59", "O 106 (In2Ga) 2.23 0.86 0.54", "O 152 (In3Zn) 2.27 0.47 0.74", "O 130 (InGaZn) 2.64 0.46 0.15", "In 13 (5 O, was 6 O) 2.67 0.14 0.30", "O 134 (InGaZn) 2.73 0.19 0.16", "In 17 (4 O) 2.79 0.40 0.26", "O 103 (In2GaZn) 3.04 -0.20 0.52", "O 87 (In2Ga) 3.26 0.32 0.15", "O 77 (InGa2) 3.75 0.08 -0.05", "O 116 (In2Ga) 3.83 0.14 0.03", "O 85 (In2Zn, was In3Zn) 3.89 0.26 0.01", "In 5 (5 O) 3.90 0.08 0.00"]}, "initial-state_shifts_in_r²SCAN_of_the_cell's_95_O": {"mean_change_from_the_perfect_film_of_the_11_within_4_Å_eV": 0.34, "greatest_eV": {"here": 0.95, "at_the_same_sites_in_the_perfect_film": 0.86}, "number_over_+0.8_eV": {"here": 2, "at_the_same_sites_in_the_perfect_film": 1}}, "rough_addition_to_the_shifts_beside_the_defect_if_it_were_alone,_with_no_background_or_free_carriers,_as_a_point_charge_in_the_film's_calculated_static_permittivity_eV": 0.46, "mean_seconds_for_one_hole_on_16_vCPUs,_with_the_last_two_starting_from_r²SCAN's_orbitals": {"the start in PBEsol": 272, "r²SCAN": 434, "LAK": 522, "HSE06": 2699}, "run_times": ["r²SCAN ground state, with core levels and field gradients, in VASP, 2 runs (167 to 168 atoms): 756 to 847 s each on 16 vCPUs (AMD EPYC, Intel Xeon).", "single points with a core hole in r²SCAN, then LAK, then HSE06, in VASP, 2 runs (167 atoms): 3,792 to 4,066 s each on 16 vCPUs (AMD EPYC).", "LAK ground state, with core levels and field gradients, in VASP (167 atoms): 1,113 s on 16 vCPUs (Intel Xeon).", "HSE06 ground state, with core levels and field gradients, in VASP (167 atoms): 2,989 s on 16 vCPUs (AMD EPYC)."]}